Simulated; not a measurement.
{"formula": "CoGa2S4", "space_group": "I-42m", "property": "magnetic ordering temperature, exchange couplings and magnons", "method": {"name": "r²SCAN fit to collinear orders' energies, with a classical Monte Carlo", "program": "The DFT code and UppASD 6.0.2", "known_error": "On insulators in our tests, it came within a quarter of the measured ordering temperature for 8 of 17, and was mostly too high."}, "notes": ["These values belong to the calculated collinear order, which may well not be the real one, and another order would have others.", "The couplings are from the energies of collinear orders, with the relaxed crystal held. 12 runs were made, in cells of up to 28 atoms. The k-meshes have 24 to 75 points.", "The Curie–Weiss temperature is much rougher than an ordering temperature, and can have the wrong sign where couplings compete.", "A coupling's neighbours are the number of such pairs that an atom of its first site has, on average.", "With the same couplings, quantum spins S would have mean-field and Curie–Weiss temperatures (S + 1)/S times as large as these classical ones.", "The remaining notes are on the crystal's structure and ground state.", "r²SCAN can choose the wrong magnetic order, or give one to a crystal that really has none."], "caution": "Some of these results are doubtful; see the notes after them.", "structure": {"cell": {"a": 5.18, "c": 10.723}, "sites": [["Co", "2a", 0, 0, 0], ["Ga", "4d", 0, 0.5, 0.25], ["S", "8i", 0.2438, 0.2438, 0.3787]], "relaxed_in": "r²SCAN", "starting_structure": "a calculated one from the Alexandria database"}, "values": {"neel_temperature_K": null, "mean_field_temperature_K": null, "curie_weiss_temperature_K": -57, "model_keeps_the_order": null, "magnon_bandwidth_meV": null, "mean_spins_with_what_they_induce_μB": {"Co": 3.0}, "chief_couplings": [{"pair": "Co–Co", "distance_Å": 5.18, "neighbours": 4, "spins": "half opposed", "J_meV": -0.77}, {"pair": "Co–Co", "distance_Å": 6.49, "neighbours": 8, "spins": "half opposed", "J_meV": -0.47}, {"pair": "Co–Co", "distance_Å": 7.33, "neighbours": 4, "spins": "opposed", "J_meV": -2.01}]}, "ground_state": {"method": "r²SCAN", "program": "dft", "energy_above_hull_meV_per_atom": 6, "magnetic_order": "antiferromagnetic"}, "notes_on_the_results": {"notes": ["They are fitted to E = −Σ J e·e over pairs of unit vectors, so a positive J favours parallel spins. There are 3 couplings, out to 7.3 Å, which take in those of longer bonds. The fit misses the energies by 0.06 meV per spin, where those energies span 11 meV per spin.", "All of one atom's couplings add up to: Co +8.04 meV. In such a sum each counts as positive where it favours this order. In the model, parallel spins lie 11 meV per spin above this order, with the structure held.", "Cooled in UppASD, the model ends in a spiral or canted state, 0.09 meV per spin below this order. That gain is 2.1% of the cooled state's energy. In that state the Co–Co pairs at 6.49 Å that are parallel in this order have a mean cosine of −0.14, and the Co–Co pairs at 6.49 Å that are opposed in this order have a mean cosine of −0.09. The gain is under twice what the fit misses its own energies by, so it doesn't show which state is really lower.", "In a classical Monte Carlo (UppASD) the cooled state orders at 16 K, against 32 K in mean field. Since that state isn't the collinear order that was calculated, neither of its temperatures is given as a value.", "The remaining notes are on the crystal's structure and ground state.", "The crystal lies 6 meV per atom above another structure of this formula, one from the Materials Project in space group I-4.", "Without a U, the gap in r²SCAN of a compound with moments on an open d shell can be several times too narrow."]}, "run_times": {"this_property": ["r²SCAN single point, 6 runs (14 atoms, spin-polarised): from 15 s (48 k-points) to 40 s (75 k-points) on 4 vCPUs, summing to 2.5 min.", "r²SCAN single point, 6 runs (28 atoms, spin-polarised): from 8 s to 24 s (both of those: 24 k-points) on 16 vCPUs, summing to 1.7 min.", "UppASD, classical Heisenberg Monte Carlo temperature scan with the model's ground state (2 spins and 16 couplings per cell, supercells of some thousands of spins): 34 s on 16 vCPUs (Intel Xeon).", "Together these used 46 vCPU-minutes."]}}